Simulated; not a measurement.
{"property": "adsorption energy beyond DFT", "adsorbate": "AlMe2Cl", "adsorbate_name": "chlorodimethylaluminium", "adsorbate_formula": "C2H6AlCl", "surface": "bare Cu₂O(111)", "series": ["Adsorption of the methylaluminium chlorides on bare Cu₂O(111), changing the number of Cl", "Adsorption of compounds of Al on bare Cu₂O(111), changing the ligands", "Adsorption of AlMe2Cl on bare oxides, changing the oxide"], "definition": "The energy of the slab with one adsorbate, less those of the relaxed clean slab and the free adsorbate, so that a negative one means binding. It has no zero-point, thermal or spin–orbit term.", "slab": "The slab was cut from the bulk crystal, with 4 trilayers, of which the lowest 2 are held. Its back is bare and relaxed. Its cell has 32 O and 64 Cu, and one adsorbate on one side, which is 0.81 per nm².", "structures": "A value beyond DFT is from single points on r²SCAN+rVV10's lattice and structures, and not at its own minimum. The structure with the adsorbate is the lowest found in which it stays whole, from poses that learned potentials proposed. Its Cl is bonded to 1 Cu of the surface; its Al is bonded to 1 O of the surface; 1 of its C is bonded to 1 Cu of the surface; 1 of its H is bonded to 1 Cu of the surface.", "methods": {"RPA": "Exact exchange and the RPA's correlation on PBEsol's orbitals, with PAW, cutoffs of 570 eV for the orbitals and 200 eV for the response, and the DFT code's own corrections for that cutoff and for the mesh. It takes the whole slab, without spin, in a cell 24 Å high, with the Γ point, and the free adsorbate in a box. rSE adds renormalised single excitations.", "the functionals": "Plane-wave PAW DFT, with a dipole correction and Gaussian smearing of 0.01 eV, extrapolated to none. r²SCAN+rVV10 relaxed the slabs at a cutoff of 570 eV with the Γ point. rev-vdW-DF2, RPBE-D3, HSE06-D3 and ωB97M-V are self-consistent single points on those structures, at 510 eV (570 for ωB97M-V). D3 is the dftd3 library's, with zero damping for RPBE and Becke–Johnson damping for HSE06. The free adsorbate is in a box, at Γ, relaxed from a conformer that the learned potential OrbMol chose. The DFT code's cutoffs are the middle of a smooth edge, and its single points have its search for lower electronic states. The slab's runs have no spin, and that with the adsorbate was tested for a magnetic state."}, "known_errors": {"beyond DFT": "This sort of face and adsorbate is unchecked against measurements. Against 25 measured energies of small molecules on bare MgO, TiO₂ and ZnO, RPA+rSE erred by 0.15 eV (24%) on average, nearly all by binding too strongly, which met our marks; RPA erred by 0.09 eV (15%) on average, which met our marks; r²SCAN+rVV10 erred by 0.12 eV (20%) in the same cases. In 76 adsorptions on covalent faces, mostly weak ones (with a median of 0.4 eV), correcting a cluster to CCSD(T) moved RPA+rSE by 0.03 eV (6%) on average, and the RPA alone lay 0.09 eV (17%) from the result. In tests of convergence alone, a finer mesh or a higher response cutoff moved the RPA by 0.01 eV (1%) on average.", "the functionals": "Against 25 measured energies of small molecules on bare MgO, TiO₂ and ZnO, r²SCAN+rVV10 passed our check. It missed them by 0.12 eV on average (20% of their mean), always binding too strongly, and changes between like cases by 0.08 eV (23%). The other methods' errors in the energies were 9% in rev-vdW-DF2, 17% in RPBE-D3, 24% in HSE06-D3 and 19% in ωB97M-V. None of those adsorbates had Al or Cl, so this case counts as unchecked. In 76 adsorptions of molecules on silicon and, less often, its oxide and nitride, mostly weak ones, the mean differences from our values corrected to CCSD(T) were 8% (0.05 eV) for r²SCAN+rVV10, 10% for rev-vdW-DF2, 12% for ωB97M-V, 15% for RPBE-D3 and 17% for HSE06-D3. In 70 random cases, two searches that were at least as thorough as this one differed by over 0.05 eV in five (by up to 1.2 eV, or about 50%), and in a sixth only one of them found a minimum with the molecule whole. So a lower structure is missed in a few per cent or more. In 25 cases, 1.3 to 2 times the area moved the energy by 0.02 eV on average (1%), and 0.19 at most. In 27 cases on nine crystalline faces, a slab half as thick again moved it by 0.01 eV on average (1%) and 0.08 at most, but on rutile TiO₂(110) the thickness moved it by up to 0.3 eV (12%)."}, "notes": ["This is the stoichiometric face, whose singly bonded Cu have sunk sideways, 1.6 Å from their sites, and move easily. A face without them may be more stable, and wasn't tried.", "The energies count from a single molecule, but its vapour can be largely dimers or larger clusters, from which it would bind less strongly.", "Relaxed again without the adsorbate, the slab ended 0.04 eV below its first form in r²SCAN+rVV10, and the energies count from that lower one.", "The energies here count from a higher, metastable form.", "In r²SCAN+rVV10 the search also met a lower product of a reaction, so the whole adsorbate is at best metastable."], "adsorption_energy_eV": {"RPA+rSE": -3.06, "RPA": -2.74, "r²SCAN+rVV10": -2.81, "rev-vdW-DF2": -2.51, "RPBE-D3": -2.5, "HSE06-D3": -3.25, "ωB97M-V": -3.3}, "agreement": "All the methods agree on the sign.", "parts_of_RPA+rSE_eV": {"without_correlation": -3.28, "RPA_correlation": 0.54, "single_excitations": -0.32}, "structure": {"about": "In Å, from the slab's nearest atom, with z along the outward normal.", "cell_ang": [[11.965, 0.0, 0.0], [-5.982, 10.362, 0.0], [0.0, 0.0, 30.0]], "adsorbate": ["Al 0.32 0.54 1.67", "C 1.99 1.70 1.92", "H 1.45 2.52 2.42", "H 2.84 2.31 1.50", "H 2.49 1.10 2.69", "C 0.24 -0.82 3.05", "H 1.09 -1.51 2.98", "H -0.67 -1.41 2.96", "H 0.25 -0.39 4.05", "Cl -1.62 1.80 1.85"], "nearest_atoms_of_the_slab": ["O 0.00 0.00 0.00", "Cu 2.49 1.50 -0.08", "Cu -2.45 1.74 -0.18", "O 3.40 4.68 0.36", "Cu 0.05 1.73 -0.85", "Cu 1.83 4.21 -0.42", "Cu 1.45 -1.00 -0.57", "Cu 4.83 3.82 -0.26", "Cu -1.40 -1.09 -0.51", "Cu -1.49 4.40 -0.25", "O 3.16 1.44 -1.85", "O 0.11 3.63 -0.73", "O -3.01 4.94 0.56"]}, "run_times": ["the RPA on PBEsol's orbitals, in the DFT code, 2 runs (96 to 106 atoms): 69 to 77 s each on one H200.", "the RPA on PBEsol's orbitals, for the free adsorbate, in the DFT code (10 atoms): 28 s on one H100."]}